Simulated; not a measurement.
{"formula": "NaBiGeS3", "space_group": "P2_1/m", "property": "relaxed structure and formation energy", "method": {"name": "r²SCAN+rVV10", "program": "dft", "known_error": "On layered crystals in our tests, it missed measured formation enthalpies by 0.08 eV per atom and volumes by 1.9% on average. Its competing phases and elements may have used any of our builds. Put on one zero, their energies agreed within 0.13 meV per atom in nine of ten, but about one magnetic run in fifty ended in another state."}, "notes": ["A learned potential took the relaxation's first steps, and DFT finished it. No distortion of lower symmetry was looked for, except any that an order of spins or orbitals brings, so the crystal may be unstable against one.", "The values with spin–orbit coupling rest on a further run, with no atom moved. All the others leave it out. In our tests on four compounds of Pb, formation energies lay 0.12 eV per atom below measured enthalpies on average without the coupling, and 0.03 below with it.", "The hull is built from a list of measured and predicted phases of these elements, in the same method. Most of those were relaxed by a learned potential and then loosely by DFT, which in a few left the potential's cell as it was.", "Without spin–orbit coupling, which lowers free atoms of Tl, Pb, Bi and Po, the cohesive energy is too high.", "A label such as S1 counts that element's sites, in the structure's order.", "Our list of phases has no other structure of this formula, so none was compared.", "Without spin–orbit coupling, the gap in r²SCAN+rVV10 of a compound of Pb, Bi or Po can be far wider than the real one, as it is in PbTe and Bi₂Te₃.", "With spin–orbit coupling a gap in r²SCAN+rVV10 is usually too narrow, so it needn't be nearer the real one than the gap without."], "structure": {"cell": {"a": 7.192, "b": 3.848, "c": 11.373, "beta": 105.83}, "sites": [["Na", "2e", 0.223, 0.25, 0.2566], ["Bi", "2e", 0.6434, 0.25, 0.153], ["Ge", "2e", 0.1489, 0.25, 0.5606], ["S", "2e", 0.0593, 0.25, 0.7424], ["S", "2e", 0.622, 0.25, 0.3906], ["S", "2e", 0.6386, 0.25, 0.8952]], "relaxed_in": "r²SCAN+rVV10", "before_relaxation": {"source": "a calculated one from the Alexandria database", "space_group": "P2_1/m", "cell": {"a": 7.312, "b": 3.894, "c": 11.865, "beta": 107.01}, "sites": [["Na", "2e", 0.2227, 0.25, 0.2467], ["Bi", "2e", 0.6459, 0.25, 0.151], ["Ge", "2e", 0.148, 0.25, 0.5686], ["S", "2e", 0.0562, 0.25, 0.7436], ["S", "2e", 0.6235, 0.25, 0.3789], ["S", "2e", 0.6333, 0.25, 0.8992]]}}, "values": {"formation_energy_eV_per_atom": -0.617, "energy_above_hull_meV_per_atom": 82, "cohesive_energy_eV_per_atom": 3.45, "band_gap_eV": 1.23, "gap_is_direct": false, "least_direct_gap_eV": 1.52, "density_g_per_cm3": 4.4, "volume_Å3_per_atom": 25.23, "magnetic_order": "none", "formation_energy_with_spin_orbit_eV_per_atom": -0.56, "band_gap_with_spin_orbit_eV": 0.97, "least_direct_gap_with_spin_orbit_eV": 1.23, "dimensions_of_bonding": 2, "is_polar": false, "nearest_neighbours_Å": {"Ge–S": 2.33, "Bi–S": 2.74, "Na–S": 2.8}, "neighbours": {"Na": "5 S (2 at 2.80, 1 at 2.86 and 2 at 2.93 Å)", "Bi": "6 S at 2.74 to 2.92 Å [BiS₆ octahedron, angles 80 to 103°]", "Ge": "3 S (1 at 2.33 and 2 at 2.50 Å) [GeS₃ trigonal pyramid]", "S1": "1 Ge at 2.33 Å, 2 Na at 2.80 Å and 2 Bi at 2.88 Å", "S2": "2 Ge at 2.50 Å (101° apart), 1 Bi at 2.75 Å and 1 Na at 2.86 Å", "S3": "3 Bi (2 at 2.74 and 1 at 2.92 Å) and 2 Na at 2.93 Å"}, "shortest_distances_of_other_pairs_Å": {"Ge–Ge": 2.93, "Na–Bi": 3.53, "Na–Ge": 3.64, "Bi–Ge": 3.73, "Na–Na": 3.85, "Bi–Bi": 3.85}, "lowest_mixture_of_other_formulas": [{"formula": "Na2Ge2S5", "space_group": "Pna2_1", "share_of_atoms": 0.375, "formation_energy_eV_per_atom": -0.816, "structure_is_by_analogy": true}, {"formula": "NaBiS2", "space_group": "R-3m", "share_of_atoms": 0.333, "formation_energy_eV_per_atom": -0.894, "structure_is_from": "the Materials Project"}, {"formula": "Bi2S3", "space_group": "Pnma", "share_of_atoms": 0.208, "formation_energy_eV_per_atom": -0.454, "structure_is_from": "the Materials Project"}, {"formula": "Ge", "share_of_atoms": 0.083}], "energy_above_that_mixture_meV_per_atom": 82}, "notes_on_the_results": {"notes": ["Through its 5 S, Na shares a face with 1 Bi, edges with 2 Na and 1 Bi, and corners with 6 Bi and 4 Ge. Through its 6 S, Bi shares a face with 1 Na, edges with 1 Na, 4 Bi and 2 Ge, and corners with 6 Na. Through its 3 S, Ge shares edges with 2 Bi, and corners with 4 Na and 2 Ge (Ge–S–Ge 101°).", "The strongest bonds, judged by their lengths, form layers, and the shortest contact between those is Ge–Ge at 2.93 Å.", "The formation energy is relative to bcc Na, rhombohedral Bi, diamond Ge and orthorhombic S₈.", "The Na₂Ge₂S₅ in the mixture lies 11 meV per atom below a measured form, which is in space group Cmcm (COD 1538474).", "No moments survive from a start with parallel spins.", "The band gap is indirect, from a point near k = (0.02, 0.14, −0.5) to a point near k = (0.14, 0, −0.32). At their nearest, the two edges' k-points lie 0.28 Å⁻¹ apart. The least direct gap lies at a point near k = (0.03, 0, −0.15). Here k is in the reciprocal axes of the conventional cell."]}, "run_times": {"relaxation_and_ground_state": ["The learned potential PET-MAD, first guess at the structure, which DFT may not use (12 atoms): 20 s on 4 vCPUs (AMD EPYC).", "r²SCAN+rVV10 single point, 2 runs (12 atoms): 10 s (24 k-points) and 28 s (36 k-points, spin-polarised) on 4 vCPUs (Intel Xeon).", "r²SCAN+rVV10 relaxation, 2 runs (12 atoms): 18 s (144 k-points, 6 steps) and 20 s (36 k-points, 13 steps) on 16 vCPUs (Intel Xeon).", "r²SCAN+rVV10 single point with band energies, 3 runs (12 atoms, 36 k-points): from 7 s (bands at 47 k-points) to 21 s (bands at 93 k-points) on 16 vCPUs (Intel Xeon), summing to 40 s.", "r²SCAN+rVV10 single point with band energies, 2 runs (12 atoms, 36 k-points, bands at 10 k-points): 14 to 17 s each on 4 vCPUs (Intel Xeon).", "r²SCAN+rVV10+SOC single point with band energies, 2 runs (12 atoms, 24 k-points): 9 s (bands at 16 k-points) and 15 s (with a search for the band edges over many further k-points) on 16 vCPUs.", "Together these used 33 vCPU-minutes."]}}